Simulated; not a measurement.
{"formula": "C14H6K2O18Tb2", "space_group": "P-1", "property": "surface energy and band edges", "of": {"face": "(0 0 1)", "terminations": ["O, with O at 0.17 Å and C at 0.64 Å beneath it as cut", "K, with O at 0.12 Å beneath it as cut"]}, "method": {"name": "r²SCAN+rVV10 on a slab, with HSE06 for the band edges that are marked so", "program": "our DFT code", "known_error": "In our tests on ten faces, ionisation energies were on average 0.4 eV off in HSE06 and 0.8 in r²SCAN, and up to 1.1 and 1.7 too low (MgO), and seven faces' affinities 0.3 and 0.4 eV off on average, and up to 0.9 and 1.2; the surface energy is untested."}, "notes": ["The band edges are the crystal's own, and leave out the face's states in the gap, which either side may hold.", "The cut breaks 16.9 K–O (2.85 to 3.42 Å) and 4.2 Tb–O (2.33 to 2.37 Å) bonds per nm², for the two new faces together.", "The slab's two sides differ, so its energy and stress are their means, and any pair of numbers is in the order of the terminations.", "The band edges leave out the 4f levels of Tb, which may really lie in the gap and set the ionisation energy or the affinity.", "The slab is bare and stoichiometric. A learned potential (PET-OMat) chose its cut and starting positions, from which r²SCAN+rVV10 relaxed it, with its middle held. A reconstruction may have been missed.", "The remaining notes are on the crystal's structure and ground state.", "Tb is calculated as trivalent, with its 4f electrons held in the core, so their moment and levels are left out. Its PAW file is pslibrary's, regenerated with an added f projector that was set by agreement with VASP.", "Tb's filled 4f level can really lie above the anions' bands, and narrow the gap greatly.", "The gap in r²SCAN+rVV10 is usually too narrow, unless a real 4f level lies inside it."], "caution": "Some of these results are doubtful; see the notes after them.", "structure": {"cell": {"a": 6.619, "b": 7.488, "c": 10.797, "alpha": 100.44, "beta": 103.08, "gamma": 106.99}, "sites": [["K", "2i", 0.1317, 0.3765, 0.3966], ["Tb", "2i", 0.1313, 0.8463, 0.2467], ["H", "2i", 0.1344, 0.1754, 0.1102], ["H", "2i", 0.363, 0.2307, 0.2249], ["H", "2i", 0.4399, 0.7848, 0.9357], ["C", "2i", 0.0315, 0.4375, 0.045], ["C", "2i", 0.2964, 0.4799, 0.7259], ["C", "2i", 0.3682, 0.1316, 0.8067], ["C", "2i", 0.4004, 0.4858, 0.8671], ["C", "2i", 0.4346, 0.3246, 0.9042], ["C", "2i", 0.466, 0.6594, 0.964], ["C", "2i", 0.484, 0.0995, 0.5085], ["O", "2i", 0.0078, 0.2667, 0.9883], ["O", "2i", 0.1009, 0.5146, 0.1662], ["O", "2i", 0.1116, 0.3472, 0.6625], ["O", "2i", 0.1649, 0.0363, 0.7561], ["O", "2i", 0.2089, 0.1383, 0.1853], ["O", "2i", 0.3065, 0.1017, 0.4378], ["O", "2i", 0.3635, 0.759, 0.4089], ["O", "2i", 0.392, 0.6088, 0.6789], ["O", "2i", 0.4797, 0.9259, 0.2138]], "relaxed_in": "r²SCAN+rVV10", "starting_structure": "a measured one from the Crystallography Open Database", "slab": {"atoms": 126, "thickness_A": 30.4, "surface_cell": {"a": 6.62, "b": 7.49, "gamma": 107.0}}}, "values": {"mean_surface_energy_J_per_m2": 0.55, "ionisation_energy_eV": [7.31, 6.88], "electron_affinity_eV": [3.83, 3.4], "ionisation_energy_hse06_eV": [7.95, 7.53], "electron_affinity_hse06_eV": [3.42, 3.0], "filled_surface_states_above_valence_top_eV": 0.67, "mean_tensile_surface_stress_averaged_over_directions_N_per_m": 0.4, "outer_atoms_move_out_from_slab_middle_A": [{"O": -0.11}, {"K": -0.33}]}, "ground_state": {"method": "r²SCAN+rVV10", "program": "our DFT code", "energy_above_hull_meV_per_atom": 98, "magnetic_order_without_4f_moments": "none"}, "notes_on_the_results": {"notes": ["Relaxing moves H atoms by up to 1.4 Å, so the values are of a face that has rearranged, and may no longer end as it was cut."]}, "run_times": {"this_property": ["The learned potential PET-OMat, first guess at the structure, which DFT may not use (42 atoms): 30 s on 4 vCPUs (AMD EPYC).", "The learned potential PET-OMat, screening and relaxations of candidate slabs, 5 runs: from 3.6 min (at most 128 atoms, 1 face) to 25 min (at most 128 atoms, 12 faces) on 16 vCPUs, summing to 47 min.", "Our DFT code, r²SCAN+rVV10 relaxation in a fixed cell, 4 runs (cell with vacuum): from 40 s (84 atoms, 6 k-points, 9 steps) to 95 s (126 atoms, 9 k-points, 8 steps) on 16 vCPUs (AMD EPYC), summing to 3.9 min.", "Our DFT code, r²SCAN+rVV10 single point, 18 runs: from 7 s (42 atoms, 30 k-points) to 8.8 min (126 atoms, 42 k-points, cell with vacuum) on 16 vCPUs, summing to 28 min.", "Our DFT code, r²SCAN+rVV10 single point with band energies, 4 runs: from 9 s (42 atoms, 18 k-points, bands at 1 k-point) to 92 s (126 atoms, 12 k-points, bands at 20 k-points, cell with vacuum) on 16 vCPUs (AMD EPYC), summing to 3.0 min.", "Our DFT code, HSE06 single point with band energies (42 atoms, 18 k-points, bands at 3 k-points): 4.9 min on 16 vCPUs (AMD EPYC).", "Our DFT code, HSE06 single point, 2 runs (84 atoms, 4 k-points, cell with vacuum): 15 to 85 min each on 16 vCPUs (AMD EPYC).", "Together these used 50 vCPU-hours.", "These runs were for 5 cuts of its faces together."]}}